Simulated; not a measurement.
{"formula": "Rb2LiVTe4", "space_group": "Fddd", "property": "Bader charges", "method": {"name": "r²SCAN+rVV10, with Bader's analysis of the density", "program": "our DFT code", "known_error": "In our tests on over 100 crystals, our DFT code's and VASP's mean charges of an element differed by 0.01 e in the median, and by about 0.3 e at most, in perchlorates, where our DFT code's match a calculation with all the electrons."}, "notes": ["A Bader charge is not an oxidation state: in a salt it's usually smaller, and in an alloy it also counts how the atoms share the space.", "Our own script averages the atoms' charges, and gives any maximum of the density on a bond between two like atoms of a non-metal or metalloid to those atoms.", "The values leave out spin–orbit coupling.", "The remaining notes are on the crystal's structure and ground state.", "Without spin–orbit coupling, a narrow gap in r²SCAN+rVV10 of a compound of Sb, Te, Hg or Tl can be too wide as well as too narrow."], "structure": {"origin_choice": 2, "cell": {"a": 6.493, "b": 14.028, "c": 25.285}, "sites": [["Rb", "16g", 0.125, 0.125, 0.4438], ["Li", "8a", 0.125, 0.125, 0.125], ["V", "8b", 0.125, 0.125, 0.625], ["Te", "32h", 0.0972, 0.2729, 0.9328]], "relaxed_in": "r²SCAN+rVV10", "starting_structure": "a calculated one, made by putting other elements into a structure from the Materials Project or the Crystallography Open Database and relaxing it with the learned potential PET-OMat"}, "values": {"mean_charges_e": {"Rb": 0.8, "Li": 0.87, "V": 1.16, "Te": -0.91}, "mean_basin_volumes_Å3": {"Rb": 30.1, "Li": 3.9, "V": 12.7, "Te": 52.8}}, "ground_state": {"method": "r²SCAN+rVV10", "program": "our DFT code", "energy_above_hull_meV_per_atom": 47, "magnetic_order": "none"}, "run_times": {"this_property": ["Our DFT code, r²SCAN+rVV10 single point with Bader charges (16 atoms, 81 k-points): 36 s on 16 vCPUs (Intel Xeon)."]}}